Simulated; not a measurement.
{"formula": "RuPS", "space_group": "P2_1/c", "property": "lattice thermal conductivity", "of": {"temperature_K": 300}, "method": {"name": "the phonons' Boltzmann equation with three-phonon, four-phonon and isotope scattering, and wave-like tunnelling between branches, on forces from r²SCAN", "program": "The DFT code, phono3py 4.13 and FourPhonon 1.3, with our own scripts for the force constants", "known_error": "In our test of r²SCAN near 300 K on 44 crystals that are bonded in three dimensions, it lay typically 13% above single crystals' measured values and 50% above polycrystals', and one in ten was off by a factor of 2."}, "notes": ["The crystal is taken as perfectly ordered, and any mixing of its elements on one kind of site, as in a solid solution, would usually lower the conductivity, and greatly if their masses differ widely.", "The conductivity is a mean over directions, for the perfect lattice as it is at 0 K, whether or not that survives to this temperature.", "The force constants were fitted to the forces in 118 randomly displaced supercells, with Born charges found by perturbation theory with r²SCAN.", "The strongest bonds set the cubic forces' share, which says little of a loosely held atom.", "The carriers' medians are weighted by the heat that each mode carries, and that of the free path needn't be the product of the other two. These medians follow whichever modes still carry the heat, so more scattering can raise them.", "Branches are counted from the lowest at each wavevector.", "The phonons' mesh has 729 wavevectors, and a listed mode's share of the heat is that of all its equivalent wavevectors together. The modes nearest Γ also stand for the longer waves that the mesh misses, so their shares, and those of the lowest frequencies, depend on the mesh.", "The grains' walls are taken to scatter every phonon. The values by axis within one grain have the bulk crystal's tunnelling.", "Wavevectors q are in the reciprocal axes of the conventional cell."], "caution": "The crystal's structure or ground state is in some doubt; see the notes after the results.", "structure": {"cell": {"a": 5.747, "b": 5.772, "c": 5.812, "beta": 110.7}, "sites": [["Ru", "4e", 0.226, 0.0023, 0.2073], ["P", "4e", 0.3489, 0.1216, 0.6278], ["S", "4e", 0.1646, 0.6211, 0.309]], "relaxed_in": "r²SCAN", "starting_structure": "a calculated one from the Materials Project"}, "values": {"conductivity_W_per_m_K": 39, "conductivity_by_axis_W_per_m_K": {"a": 38, "b": 36, "c": 41}, "principal_conductivities_W_per_m_K": [36, 38, 43], "isotopically_pure_conductivity_W_per_m_K": 42, "conductivity_in_100_nm_grains_W_per_m_K": 19, "conductivity_by_axis_within_one_100_nm_grain_W_per_m_K": {"a": 18, "b": 18, "c": 20}, "frequency_below_which_heat_is_carried_in_100_nm_grains_cm-1": {"50%": 145, "90%": 263}, "percent_of_heat_by_the_lowest_three_branches_in_100_nm_grains": 61, "lattice_thermal_diffusivity_mm2_per_s": 17, "isochoric_heat_capacity_MJ_per_m3_K": 2.28, "heat_carriers": {"median_free_path_nm": 110, "median_speed_km_per_s": 4.2, "median_lifetime_ps": 23, "percent_of_heat_capacity_that_carries_half_the_heat": 2.0}, "frequency_below_which_heat_is_carried_cm-1": {"50%": 110, "90%": 210}, "percent_of_heat_by_frequency_cm-1": {"0 to 50": 14, "50 to 100": 30, "100 to 150": 28, "150 to 200": 16, "200 to 250": 6, "250 to 300": 3, "over 300": 3}, "percent_of_heat_by_branch": {"1": 31, "2": 22, "3": 24, "4": 5, "5": 4, "6": 2, "7 to 36": 12}, "modes_that_carry_the_most_heat": [{"branch": 3, "at": "q = (1/9, 0, −1/9)", "equivalent_wavevectors": 2, "frequency_cm-1": 58, "speed_km_per_s": 7.3, "lifetime_ps": 100, "percent_of_heat": 1.7}, {"branch": 1, "at": "q = (0, 1/9, 0)", "equivalent_wavevectors": 2, "frequency_cm-1": 25, "speed_km_per_s": 4.0, "lifetime_ps": 360, "percent_of_heat": 1.7}, {"branch": 3, "at": "q = (0, 0, 1/9)", "equivalent_wavevectors": 2, "frequency_cm-1": 54, "speed_km_per_s": 7.9, "lifetime_ps": 91, "percent_of_heat": 1.7}, {"branch": 1, "at": "q = (1/9, 0, 0)", "equivalent_wavevectors": 2, "frequency_cm-1": 28, "speed_km_per_s": 4.2, "lifetime_ps": 300, "percent_of_heat": 1.6}, {"branch": 3, "at": "q = (1/9, 0, 0)", "equivalent_wavevectors": 2, "frequency_cm-1": 54, "speed_km_per_s": 7.7, "lifetime_ps": 74, "percent_of_heat": 1.3}, {"branch": 1, "at": "q = (0, 0, 1/9)", "equivalent_wavevectors": 2, "frequency_cm-1": 29, "speed_km_per_s": 4.4, "lifetime_ps": 230, "percent_of_heat": 1.3}, {"branch": 3, "at": "q = (0, 1/9, 1/9)", "equivalent_wavevectors": 4, "frequency_cm-1": 71, "speed_km_per_s": 7.4, "lifetime_ps": 41, "percent_of_heat": 1.1}, {"branch": 3, "at": "q = (1/9, 1/9, 0)", "equivalent_wavevectors": 4, "frequency_cm-1": 70, "speed_km_per_s": 7.3, "lifetime_ps": 42, "percent_of_heat": 1.1}], "heat_capacity_weighted_anharmonic_linewidth_percent_of_frequency": 0.24, "cubic_forces_at_classical_thermal_displacements_percent_of_harmonic": 10, "four_phonon_percent_of_heat_carrying_phonons_scattering": 1, "tunnelling_percent_of_conductivity": 0}, "ground_state": {"method": "r²SCAN", "program": "dft", "energy_above_hull_meV_per_atom": 92, "magnetic_order": "none"}, "notes_on_the_results": {"notes": ["The direction of the lowest principal value lies along b.", "The conductivity would be 1% higher without four-phonon scattering, and unchanged in the relaxation-time approximation.", "Our own correction for the longest sound waves, which phono3py's mesh samples poorly, gives 10% of the conductivity.", "By the fitted force constants, the lowest optical mode at Γ is 175 cm⁻¹, moving the atoms mostly along a, with 65% of its kinetic energy on Ru, 21% on S and 14% on P; and the lowest mode of the waves that double the cell, at q = (1/2, 0, 0), is 105 cm⁻¹, moving the atoms mostly along c, with 63% of its kinetic energy on Ru, 22% on S and 15% on P.", "A separate calculation of its harmonic spectrum, by frozen waves, found no imaginary mode at its own wavevectors.", "The remaining notes are on the crystal's structure and ground state.", "The crystal lies 92 meV per atom above another structure of this formula, one from our own calculations in space group P2_1/c too but with its atoms arranged differently.", "At its size, the gap in r²SCAN is typically 20 to 40% too narrow, by our tests, and can be under half the real one."]}, "run_times": {"this_property": ["Drawing of randomly displaced supercells: 2 s on 4 vCPUs (AMD EPYC).", "r²SCAN single point, 96 runs: from 8 s (48 atoms, 2×2×2 k-mesh) to 22 s (60 atoms, 9 k-points) on 16 vCPUs, summing to 21 min.", "r²SCAN single point, 26 runs: from 12 s (36 atoms, 9 k-points) to 23 s (36 atoms, 12 k-points) on 4 vCPUs (AMD EPYC), summing to 7.7 min.", "r²SCAN DFPT permittivity and Born charges with their ground state (12 atoms, 150 k-points, further k-points of its own for the field's response): 31 s on 16 vCPUs (AMD EPYC).", "phono3py and FourPhonon, phonon Boltzmann transport with three-phonon scattering and randomly sampled four-phonon processes, after a fit of force constants to given forces (12 atoms, 729 three-phonon q-points): 6.6 min on 16 vCPUs (AMD EPYC).", "Together these used 8.0 vCPU-hours."]}}